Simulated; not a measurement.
{"series": "Mn in place of Al at the dislocations of AlP", "what_changes": "the dislocation", "about": "These values are gathered from the members' own records, and the series may have further members that aren't given here. A pair of members is compared in the methods that have both. The methods disagree on it if two put it in opposite orders, each by more than any stated margin, and it's otherwise too close to tell if one is within that margin. Signs are counted likewise. A percentage is null where the mean size is within the margin. Agreement between methods doesn't show that they're right.", "quantities": [{"quantity": "the binding energy at the best place found, with the Fermi level at mid-gap unless a note says otherwise, in eV (positive for attraction)", "methods_and_checks": ["Plane-wave PAW DFT, on periodic arrays of dislocations 1 to 4 nm apart. r²SCAN relaxed the structures, and the other methods are single points. This kind of calculation missed its small check against measurements. In Si, r²SCAN binds neutral O 44% and neutral B 90% more strongly than measured, and neutral Au 53% more weakly, though measurements average over sites. A weaker check of sites, mostly against images of nitride alloys, passed with 9 of 10: in eight cases in GaN, AlN and diamond (four from one experiment) r²SCAN puts the solute on the observed side of the core, as its size alone would, and in GaN it picks the dislocation that gathers more Al, but not the one that gathers more Mg. Binding energies in other hosts, and the charge levels, are unchecked."], "members": [{"member": "30° Shockley partial (Al core)", "note": "Its charge is +1 at the core and −1 in the perfect crystal. Its Fermi level is 55% of the way up the gap. In HSE06 the clean cell would itself take up charge at that Fermi level, so the neutral line isn't the true reference there. Its record lists other doubts.", "r²SCAN": 0.85, "HSE06": 1.01, "dielectric-dependent r²SCAN hybrid": 0.96}, {"member": "30° Shockley partial (P core)", "note": "Its charge is −1 at the core and −1 in the perfect crystal. In r²SCAN the clean cell would itself take up charge at that Fermi level, so the neutral line isn't the true reference there. Its record lists other doubts.", "r²SCAN": 0.59, "HSE06": 0.62, "dielectric-dependent r²SCAN hybrid": 0.63}], "agreement": {"margin": 0.03, "all methods": {"on_each_member's_sign": {"agree": 2, "disagree": 0}, "on_each_pair's_order": {"agree": 1, "disagree": 0}}, "HSE06 against r²SCAN": {"on_each_member's_sign": {"agree": 2, "disagree": 0}, "on_each_pair's_order": {"agree": 1, "disagree": 0}, "mean_difference": 0.095, "mean_absolute_difference_as_percent_of_the_mean_size": 13.2, "mean_absolute_difference_in_changes_between_members_as_percent_of_their_mean_size": 50.0}, "dielectric-dependent r²SCAN hybrid against r²SCAN": {"on_each_member's_sign": {"agree": 2, "disagree": 0}, "on_each_pair's_order": {"agree": 1, "disagree": 0}, "mean_difference": 0.075, "mean_absolute_difference_as_percent_of_the_mean_size": 10.4, "mean_absolute_difference_in_changes_between_members_as_percent_of_their_mean_size": 26.9}}}]}